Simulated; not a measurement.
{"formula": "Tl2Cr2SnS6", "space_group": "P-31m", "property": "magnetic ground state among collinear orders", "method": {"name": "r²SCAN", "program": "dft", "known_error": "On insulators without a U in our tests, it told rightly whether a magnet has a net moment or is an antiferromagnet in 124 of 135, missed measured ordered moments by 0.4 μB on average, and gave an order to 9 of 22 that really have none. Its competing phases and elements may have used any of our builds. Put on one zero, their energies agreed within 0.13 meV per atom in nine of ten, but about one magnetic run in fifty ended in another state."}, "notes": ["The moments are spins alone, and a site's is that within a sphere whose radius is about 0.4 of its atom's shortest bond.", "The values with spin–orbit coupling rest on a further run, with no atom moved and the spins started along c. All the others leave it out."], "caution": "Some of these results are doubtful; see the notes after them.", "values": {"magnetic_order": "antiferromagnetic", "kind_of_order_is_decided_in_this_method": true, "net_moment_μB_per_formula_unit": 0.0, "site_moments_μB": {"Cr": [2.76, -2.76], "S": [0.06, -0.06, 0.0]}, "with_spin_orbit": {"sizes_of_spin_moments_μB": {"Cr": 2.76}}, "without_it_on_the_same_k_points": {"sizes_of_spin_moments_μB": {"Cr": 2.76}}, "list_of_orders": [{"order": "the ground state's order (spins opposed in 1/3 of the Cr–Cr pairs at 3.61 Å and none at 7.65 Å)", "energy_meV_per_magnetic_atom": -4.6}, {"order": "spins opposed in 1/3 of the Cr–Cr pairs at 3.61 Å and all at 7.65 Å", "energy_meV_per_magnetic_atom": -4.3}, {"order": "parallel spins", "energy_meV_per_magnetic_atom": 0}, {"order": "spins opposed in none of the Cr–Cr pairs at 3.61 Å and all at 7.65 Å", "energy_meV_per_magnetic_atom": 0.6}, {"order": "spins opposed in all of the Cr–Cr pairs at 3.61 Å and all at 7.65 Å", "energy_meV_per_magnetic_atom": 34}]}, "structure": {"cell": {"a": 6.252, "c": 7.656}, "sites": [["Tl", "2c", "1/3", "2/3", 0], ["Cr", "2d", "1/3", "2/3", 0.5], ["Sn", "1b", 0, 0, 0.5], ["S", "6k", 0.3481, 0, 0.3251]], "relaxed_in": "r²SCAN", "starting_structure": "a calculated one from the Open Quantum Materials Database"}, "ground_state": {"method": "r²SCAN", "program": "dft", "energy_above_hull_meV_per_atom": 1}, "notes_on_the_results": {"notes": ["By their coarse meshes of k-points, the list's energies can be several meV off.", "The crystal's relaxation began in space group P-3 with 11 atoms in the primitive cell, and ended within 0.03 Å of the higher symmetry of space group P-31m.", "Spins are opposed in 1/3 of the Cr–Cr pairs at 3.61 Å. The spins form (100) layers 1.8 to 3.6 Å apart, two up and two down.", "This is the lowest state found from nine collinear starts. The list's distances and energies, per Cr, are from rougher runs with fewer k-points, on the structure relaxed from parallel spins. With the two compared states relaxed and with the full k-points, this state lies 5.4 meV per Cr below parallel spins. The list leaves out further states, from +13.6 up.", "In its magnetic order, a distortion shifts atoms by up to 0.01 Å, which is averaged out in the structure that is given.", "Without a U, the gap in r²SCAN of a compound with moments on an open d shell can be several times too narrow."]}}